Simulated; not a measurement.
{"material": "amorphous C₈₇B₁₃ at 2.632 g/cm³", "family": "covalent amorphous films", "design": {"base": "C", "second": "B", "second_percent": 13, "third": null, "third_percent": 0, "fourth": null, "fourth_percent": 0, "packing": 79}, "nominal_atomic_percent": {"B": 13.0, "C": 87.0}, "method": "One cell of this glass, which learned potentials quenched from the melt and DFT then relaxed. One cell's values scatter about the glass's. Springs hindered gas molecules from forming while it was hot, and where there is Si they also hinder any O from bonding to C or H. The density is an input. So fast a quench leaves far more dangling bonds than a real film has, and the composition may really crystallise or unmix. VASP then calculated the cells in r²SCAN+rVV10 at one k-point, without spin. A cell counts as relaxed if no force is over 0.15 eV/Å. A learned potential proposes how the ions follow a strain or a field, and directions in which it slides are pinned. That can leave one cell's modulus a fifth too high. The moduli are Voigt's averages, an upper bound. Neighbours are counted within 0.4 Å of the sum of their covalent radii but not across four-membered rings, and their means are over the atoms other than hydrogen. The mean bond length averages each kind of bond's median, and leaves out bonds to hydrogen. The formation energy is from the elements' crystals and molecules, whose runs had their own cutoff and k-meshes, with no correction. The electrons' responses are plain r²SCAN's. The spectrum is of independent electrons on a finer mesh, with the empty bands raised by HSE06's shift. The index is at 633 nm, from ε∞ in a finite field, with that spectrum's dispersion. A defect's absorption can pull a cell's index below √ε∞.", "check_against_measurements": {"summary": "Against measurements on deposited films, at their measured densities, this method's mean error, and its root-mean-square error in a change, were: Young's modulus 15% high and 31% (9 cases, and 4 with no value); index 31% high and 76% (10 cases, and 7 with no value); dielectric constant κ 4% low and 23% (13 cases, and 1 with no value). Over amorphous materials of all sorts, they were 1% high and 2% for 50 bond lengths, and 1% high and 13% for 53 coordination numbers. The index did no better than predicting no change. No formation energy or thermal conductivity was compared.", "properties": {"Young's modulus": {"bar": "missed, with an error in a change of 31%, against a bar of 22% and 143% for predicting no change", "least_change_taken_as_resolved": "37%"}, "dielectric constant κ": {"bar": "missed, with an error in a change of 23%, against a bar of 15% and 40% for predicting no change", "least_change_taken_as_resolved": "27%"}, "mean bond length": {"bar": "missed, with an error in a change of 2.7% among films, against a bar of 2% and 22% for predicting no change", "least_change_taken_as_resolved": "4%"}, "mean coordination number": {"bar": "missed, with an error in a change of 13% (15% among films), against a bar of 10% and 69% for predicting no change", "least_change_taken_as_resolved": "17%"}}, "failed": {"refractive index": "an error in a change of 76%, against a bar of 3.5% and 18% for predicting no change"}}, "atoms_in_the_cell": {"B": 14, "C": 89}, "density_g_per_cm3": 2.632, "youngs_modulus_gpa": 416.117, "mean_coordination": 3.476, "mean_bond_length_angstrom": 1.526, "formation_energy_ev_per_atom": 0.595, "pressure_gpa": 2.739, "bulk_modulus_gpa": 253.172, "shear_modulus_gpa": 169.696, "failures": [], "structure_from_the_learned_potential": {"cubic_cell_side_angstrom": 9.165, "positions_angstrom": {"B": [[7.254, 1.65, 5.848], [6.07, 3.637, 1.891], [3.385, 8.068, 3.128], [3.95, 4.04, 5.478], [3.686, 6.546, 9.06], [7.982, 8.939, 5.96], [7.815, 8.207, 3.797], [7.396, 3.569, 2.999], [5.534, 9.155, 4.532], [3.468, 5.185, 2.013], [8.623, 3.786, 6.697], [0.241, 0.464, 9.143], [0.686, 4.537, 5.232], [6.647, 0.943, 3.212]], "C": [[8.103, 2.5, 9.135], [1.57, 7.159, 7.022], [1.331, 8.932, 0.726], [0.195, 1.973, 0.092], [7.08, 0.075, 4.691], [7.953, 7.92, 0.749], [2.86, 4.352, 8.553], [5.99, 2.385, 5.118], [4.941, 8.048, 3.532], [3.752, 5.427, 4.549], [7.282, 4.227, 7.584], [7.186, 6.866, 3.537], [5.502, 3.72, 5.796], [1.016, 4.176, 0.685], [2.681, 0.438, 5.204], [7.806, 0.937, 2.006], [8.314, 7.95, 7.306], [1.713, 2.84, 6.095], [8.908, 1.583, 2.805], [3.495, 2.45, 3.617], [8.068, 6.515, 7.629], [0.747, 1.922, 5.637], [4.818, 4.343, 2.641], [4.659, 1.764, 1.111], [8.041, 5.796, 3.735], [4.4, 6.302, 1.207], [4.696, 8.288, 8.114], [4.97, 1.313, 5.306], [1.151, 2.772, 0.65], [7.989, 3.871, 8.834], [5.468, 0.05, 2.777], [5.927, 3.647, 7.343], [9.092, 6.02, 8.609], [3.018, 2.846, 5.686], [3.535, 1.64, 4.951], [8.346, 8.771, 1.877], [9.112, 7.04, 0.505], [2.631, 5.61, 3.534], [2.277, 2.724, 2.844], [3.224, 8.771, 6.213], [2.962, 7.306, 6.563], [6.147, 5.914, 6.152], [7.179, 5.665, 7.146], [5.862, 8.462, 8.885], [4.149, 6.995, 7.668], [6.836, 0.443, 8.528], [1.101, 3.499, 3.175], [0.056, 8.45, 3.067], [1.167, 4.062, 6.666], [0.888, 7.192, 3.254], [2.307, 4.996, 0.757], [2.274, 7.036, 3.354], [5.153, 5.382, 3.814], [2.212, 0.576, 1.414], [8.158, 8.842, 8.592], [5.606, 6.787, 1.597], [1.301, 4.89, 3.772], [0.344, 9.094, 5.851], [0.59, 8.065, 6.797], [3.525, 2.391, 0.649], [8.943, 2.983, 2.923], [4.758, 3.013, 3.24], [5.756, 6.731, 3.196], [4.507, 0.665, 1.986], [8.476, 3.902, 5.142], [0.266, 5.943, 3.533], [4.268, 0.02, 7.124], [5.211, 3.229, 8.467], [6.512, 1.053, 7.174], [1.221, 7.484, 0.703], [9.027, 4.682, 0.059], [2.146, 6.433, 0.151], [1.382, 6.101, 8.028], [3.268, 0.043, 2.131], [8.568, 2.477, 5.721], [1.173, 0.679, 4.888], [6.424, 7.604, 0.703], [4.912, 6.367, 6.519], [3.784, 3.259, 8.753], [7.049, 1.621, 0.453], [3.781, 6.304, 5.702], [5.827, 2.509, 0.637], [0.526, 0.62, 3.479], [1.963, 4.796, 7.595], [5.213, 0.914, 6.692], [6.15, 2.476, 3.598], [2.25, 2.116, 1.365], [7.467, 4.572, 4.306], [6.138, 4.916, 4.974]]}}, "structure_relaxed_by_dft": {"cubic_cell_side_angstrom": 9.165, "positions_angstrom": {"B": [[7.237, 1.8, 5.979], [6.148, 3.693, 1.837], [3.419, 8.008, 3.035], [3.945, 3.957, 5.436], [3.652, 6.514, 9.028], [7.961, 9.018, 5.975], [7.82, 8.169, 3.723], [7.409, 3.546, 3.036], [5.549, 9.076, 4.559], [3.48, 5.182, 1.998], [8.609, 3.801, 6.701], [0.215, 0.477, 9.133], [0.723, 4.452, 5.261], [6.69, 0.888, 3.225]], "C": [[8.095, 2.503, 9.118], [1.535, 7.182, 6.985], [1.267, 8.938, 0.778], [0.192, 1.983, 0.081], [7.086, 9.11, 4.671], [7.919, 7.92, 0.717], [2.879, 4.388, 8.567], [6.022, 2.38, 5.119], [4.933, 8.021, 3.539], [3.753, 5.427, 4.55], [7.273, 4.215, 7.571], [7.181, 6.848, 3.448], [5.482, 3.715, 5.801], [0.999, 4.194, 0.695], [2.683, 0.428, 5.171], [7.831, 0.959, 1.959], [8.303, 7.976, 7.286], [1.752, 2.708, 6.262], [8.937, 1.59, 2.79], [3.527, 2.487, 3.613], [8.048, 6.531, 7.608], [0.723, 1.719, 5.847], [4.851, 4.33, 2.603], [4.667, 1.803, 1.136], [8.037, 5.793, 3.723], [4.357, 6.3, 1.2], [4.682, 8.309, 8.099], [4.983, 1.291, 5.281], [1.145, 2.781, 0.66], [7.965, 3.873, 8.84], [5.489, 0.038, 2.747], [5.917, 3.642, 7.339], [9.076, 6.019, 8.58], [3.01, 2.781, 5.773], [3.541, 1.641, 4.951], [8.404, 8.805, 1.799], [9.077, 7.007, 0.506], [2.635, 5.6, 3.525], [2.285, 2.742, 2.883], [3.21, 8.774, 6.191], [2.939, 7.326, 6.55], [6.123, 5.88, 6.146], [7.153, 5.674, 7.143], [5.814, 8.478, 8.893], [4.122, 7.006, 7.648], [6.814, 0.454, 8.545], [1.126, 3.492, 3.224], [0.061, 8.445, 3.034], [1.188, 3.988, 6.72], [0.89, 7.181, 3.219], [2.282, 5.013, 0.774], [2.283, 7.013, 3.304], [5.158, 5.356, 3.813], [2.194, 0.574, 1.422], [8.12, 8.84, 8.589], [5.576, 6.773, 1.597], [1.313, 4.898, 3.818], [0.368, 0.174, 5.992], [0.585, 8.131, 6.829], [3.531, 2.415, 0.688], [8.952, 2.979, 2.943], [4.777, 2.99, 3.23], [5.741, 6.71, 3.182], [4.532, 0.644, 1.966], [8.512, 3.904, 5.157], [0.27, 5.949, 3.545], [4.251, 0.035, 7.108], [5.204, 3.246, 8.475], [6.512, 1.047, 7.172], [1.174, 7.48, 0.7], [9.025, 4.676, 0.021], [2.116, 6.459, 0.129], [1.36, 6.109, 7.999], [3.298, 9.155, 2.052], [8.583, 2.493, 5.803], [1.202, 0.661, 4.834], [6.377, 7.625, 0.728], [4.902, 6.413, 6.491], [3.794, 3.3, 8.774], [7.043, 1.615, 0.441], [3.781, 6.356, 5.658], [5.839, 2.525, 0.638], [0.543, 0.603, 3.475], [1.96, 4.793, 7.601], [5.217, 0.9, 6.661], [6.194, 2.464, 3.598], [2.257, 2.107, 1.356], [7.483, 4.561, 4.299], [6.145, 4.907, 4.963]]}}, "run_times": ["melt and quenches on learned NEPs in LAMMPS, and an anneal on PET-MAD-S 1.6, 6 runs (97 to 104 atoms): 5,651 to 6,337 s each on 4 vCPUs (AMD EPYC).", "r²SCAN+rVV10 relaxation in VASP, 3 runs (103 to 104 atoms): 399 to 727 s each on 16 vCPUs (AMD EPYC, Intel Xeon).", "r²SCAN response to a field in VASP, with no result: 43 s on 16 vCPUs (AMD EPYC).", "r²SCAN+rVV10 elastic constants in VASP, 3 runs (103 to 104 atoms): 629 to 906 s each on 16 vCPUs (AMD EPYC, Intel Xeon).", "HSE06 levels in VASP, 2 runs (104 atoms): 109 to 189 s each on 16 vCPUs (AMD EPYC).", "r²SCAN optical spectrum in VASP, 2 runs (104 atoms): 221 to 281 s each on 16 vCPUs (AMD EPYC).", "r²SCAN response to a field in VASP (104 atoms): 1,286 s on 16 vCPUs (AMD EPYC).", "r²SCAN+rVV10 force constants in VASP (104 atoms): 713 s on 16 vCPUs (AMD EPYC)."]}